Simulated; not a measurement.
{"formula": "CaAuIn3", "space_group": "I4mm", "property": "Mössbauer parameters", "of": {"nucleus": "197Au"}, "method": {"name": "r²SCAN", "program": "dft", "known_error": "Those of linear gold(I) were 11 to 38% too small, and those of square-planar gold(III) up to 1.9 mm/s off, most of all where the measured one is near zero."}, "notes": ["Spin–orbit coupling is left out, which can move the gradients at and beside Au and In. In our tests it moved some heavy elements' by next to nothing, and Bi's in Bi₂Se₃ by over half.", "The line was fitted to shifts from −1.47 to +2.45 mm/s, so one outside that range may be further off."], "structure": {"cell": {"a": 4.426, "c": 12.874}, "sites": [["Ca", "2a", 0, 0, 0], ["Au", "2a", 0, 0, 0.4161], ["In", "2a", 0, 0, 0.6231], ["In", "4b", 0, 0.5, 0.2779]], "relaxed_in": "r²SCAN", "starting_structure": "a calculated one from the Alexandria database"}, "values": {"sites": {"Au": {"isomer_shift_mm_per_s": null, "quadrupole_splitting_mm_per_s": -1.64, "Vzz_1e21_V_per_m2": -15.4, "asymmetry": 0, "Vzz_axis": "along c (towards a neighbouring In)"}}}, "ground_state": {"method": "r²SCAN", "program": "dft", "energy_above_hull_meV_per_atom": 28, "magnetic_order": "none"}, "notes_on_the_results": {"notes": ["The parameters are for atoms at rest. Velocities are for the γ ray of 77.3 keV. The splitting has the sign of eQVzz, for the ground level's tabulated quadrupole moment Q of +547 mb (Stone, IAEA, INDC(NDS)-0833, 2021).", "At Au the isomer shift comes out as +3.49 mm/s.", "By Löwdin's projections in the DFT code, Au's d orbitals hold 9.64 electrons, and dxy + dx²−y² − (dxz + dyz)/2 − dz² is +0.02, with z along the axis of Vzz. These counts move charge from anions to cations, so they compare only between sites with like neighbours, and to about 0.03 electron. A positive imbalance makes Vzz more positive, but uneven p orbitals, which aren't counted, often outweigh it.", "The isomer shift is against a source in Pt, from the density at the nucleus by a straight line that is fitted to the measured shifts of 12 sites. It misses those by nearly a fifth of their range, so the shift isn't given as a value."]}, "run_times": {"this_property": ["r²SCAN single point with electric field gradients (5 atoms, 3,200 k-points): 45 s on 4 vCPUs (Intel Xeon).", "r²SCAN single point with electric field gradients on a coarser k-mesh as a check (5 atoms, 1,600 k-points): 21 s on 4 vCPUs (Intel Xeon).", "r²SCAN single point (5 atoms, 800 k-points): 16 s on 4 vCPUs (AMD EPYC).", "Together these used 5.5 vCPU-minutes."]}}